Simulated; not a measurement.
{"formula": "Er2Rh3Si", "space_group": "R-3m", "property": "electric field gradients and quadrupole couplings", "method": {"name": "r²SCAN", "program": "our DFT code", "known_error": "In our tests on 74 crystals, 83 quadrupole couplings of various elements lay typically 10% from the measured ones, and within 25% four times in five, though small ones can be far off."}, "notes": ["The gradients are for atoms at rest. Vzz is the tensor's principal value of largest size.", "In our tests on five metals of lanthanides with 4f in the core, each relaxed in both codes, our DFT code's and VASP's gradients at atoms other than the lanthanide and Pt differed by up to a quarter, and small ones and their asymmetries by more.", "The remaining notes are on the crystal's structure and ground state.", "Er is calculated as trivalent, with its 4f electrons held in the core, so their moment and levels are left out. Its PAW file is pslibrary's, regenerated with an added f projector that was set by agreement with VASP."], "caution": "Some of these results are doubtful; see the notes after them.", "structure": {"cell": {"a": 5.521, "c": 11.462}, "sites": [["Er", "6c", 0, 0, 0.3701], ["Rh", "9d", 0.5, 0, 0.5], ["Si", "3a", 0, 0, 0]], "relaxed_in": "r²SCAN", "starting_structure": "a calculated one from the Materials Project"}, "values": {"sites": {"Er": {"Vzz_1e21_V_per_m2": null}, "Rh": {"Vzz_1e21_V_per_m2": 10.7, "asymmetry": 0.8, "Vzz_axis": "at 51° to its shortest bond (to Si)"}, "Si": {"Vzz_1e21_V_per_m2": -3.02, "asymmetry": 0.0}}}, "ground_state": {"method": "r²SCAN", "program": "our DFT code", "energy_above_hull_meV_per_atom": 10, "magnetic_order_without_4f_moments": "none"}, "notes_on_the_results": {"notes": ["In 10²¹ V/m², Vzz comes out as +9.75 (asymmetry 0.00) at Er. That isn't given as a value, since the 4f electrons are frozen as a round shell, which leaves out their own gradient.", "By Löwdin's projections, Rh's d orbitals hold 8.39 electrons, and dxy + dx²−y² − (dxz + dyz)/2 − dz² is −0.07, with z along the axis of Vzz. These counts move charge from anions to cations, so they compare only between sites with like neighbours, and to about 0.03 electron. A positive imbalance makes Vzz more positive, but uneven p orbitals, which aren't counted, often outweigh it.", "At Si, a coarser mesh of k-points may change the gradient by up to a quarter, or by 0.04 × 10²¹ V/m² where it is small."]}, "run_times": {"this_property": ["Our DFT code, r²SCAN single point with electric field gradients (6 atoms, 17×17×17 k-mesh): 19 s on 16 vCPUs (AMD EPYC).", "Our DFT code, r²SCAN single point with electric field gradients (6 atoms, 13×13×13 k-mesh): 29 s on 4 vCPUs (AMD EPYC).", "Our DFT code, r²SCAN single point (6 atoms, 10×10×10 k-mesh): 19 s on 4 vCPUs (AMD EPYC).", "Together these used 8.3 vCPU-minutes."]}}